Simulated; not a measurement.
{"formula": "Ba2CuGeSi2", "space_group": "Fmmm", "property": "optical response and colour of a metal", "method": {"name": "r²SCAN", "program": "dft", "known_error": "In our tests on 21 metals, its reflectance near 633 nm missed the measured one by 4 percentage points in the median, but by 19 to 28 in copper, TiN and AuAl₂, and in an earlier test by 38 in VN."}, "notes": ["The spectrum is that of independent particles, without local fields or spin–orbit coupling. The free electrons' damping isn't calculated, but taken as 0.1 eV. The transitions between bands are smeared by 0.1 eV, and their lifetimes, which would smooth peaks and dips, are left out.", "A reflectance is a flat surface's at normal incidence, and the colour is that of its mirror reflection in daylight. They and ε are means over polarisations. The film is free-standing and has that mean ε, and the sunlight is AM1.5G. The sphere is far smaller than the wavelength, and a value for a range is a mean over photon energy."], "caution": "Some of these results are doubtful; see the notes after them.", "structure": {"cell": {"a": 8.423, "b": 10.049, "c": 14.591}, "sites": [["Ba", "8f", 0.25, 0.25, 0.25], ["Ba", "8h", 0, 0.2428, 0], ["Cu", "8i", 0, 0, 0.3382], ["Ge", "8i", 0, 0, 0.1671], ["Si", "16n", 0.2447, 0, 0.418]], "relaxed_in": "r²SCAN", "starting_structure": "a calculated one from the Open Quantum Materials Database"}, "values": {"unscreened_plasma_energy_of_free_electrons_eV": null, "polarisation_of_plasmon_and_onset": "none, as they are those of the mean ε", "lowest_plasmon_eV": null, "interband_onset_eV": null, "reflectance_percent": {"450 nm": 39, "550 nm": 43, "633 nm": 40, "650 nm": 39}, "permittivity_at_633_nm": {"ε1": 9.2, "ε2": 12}, "interband_ε2": {"0.5 eV": 10, "0.75 eV": 17, "1 eV": 17, "1.25 eV": 13, "1.5 eV": 13, "2 eV": 13, "3 eV": 13, "5 eV": 7.6}, "colour_CIELAB": {"L*": 70, "a*": -2, "b*": 2, "C*": 3}, "sunlight_absorbed_by_an_opaque_piece_percent": 59, "daylight_through_a_10_nm_film_percent": 32, "width_of_hyperbolic_range_eV": 0.0, "absorption_of_a_small_sphere_in_water_um2_per_um3": {"400 to 700 nm": 12, "700 to 1350 nm": 5.2}, "mean_interband_ε2_from_800_to_2500_nm": 15}, "ground_state": {"method": "r²SCAN", "program": "dft", "energy_above_hull_meV_per_atom": 1, "magnetic_order": "none"}, "notes_on_the_results": {"notes": ["In this method it is a semimetal, whose few free carriers depend on how the Fermi level is smeared. Their plasma energy comes out about 1.2 eV (1.5 along a, 1.1 along b and 0.9 along c), which is too rough to count as a value, and the plasmon gets none either.", "Up to 8 eV, the mean ε₂ of the transitions between bands has local peaks of 21 at 0.9 eV and 14 at 3.2 eV. It is already over 1 at 0.3 eV, the lowest energy that is looked at, so no onset is given.", "At 633 nm, by axis, ε is 8.7 + 17i along a, 9.1 + 5.0i along b and 9.8 + 15i along c. Depending on the polarisation, it reflects 46% along a, 29% along b and 44% along c, a contrast of 17 points.", "The absorption of a small sphere of it in water has no strong, clear peak between 0.5 and 5 eV, but rises to 65 μm² per μm³ by 5 eV. The sphere's plasmon needs ε₁ near −3.5 and a small ε₂.", "From 3.24 eV to 5.76 eV, ε₁ is negative for one polarisation and positive for another. But to count as hyperbolic it has to be larger in size than ε₂ in both, and no such range is 0.05 eV wide. Within that stretch it comes nearest at 4.04 eV, where ε is −2.0 + 9.4i along a, 5.0 + 7.5i along b and −3.6 + 8.9i along c."]}, "run_times": {"this_property": ["r²SCAN single point with independent-particle optics (12 atoms, 180 k-points, 106 empty bands): 35 min on 4 vCPUs (AMD EPYC)."]}}